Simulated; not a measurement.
{"formula": "Ba2SmOsO6", "space_group": "Fm-3m", "property": "Mössbauer parameters", "of": {"nucleus": "189Os"}, "method": {"name": "r²SCAN", "program": "our DFT code", "known_error": "These runs use our DFT code's usual PAW data, as the ground state did."}, "notes": ["The parameters are for atoms at rest. Velocities are for the γ ray of 36.2 keV. The coupling is eQVzz, for the ground level's tabulated quadrupole moment Q of +860 mb (Stone, IAEA, INDC(NDS)-0833, 2021).", "The hyperfine field rests on the calculated magnetic order, leaves out its orbital and dipolar parts, which can be as large, and isn't given as a value. It has hardly been tested at this nucleus, and may be several times off.", "The isomer shift is against a source of ¹⁸⁹Ir, from the density at the nucleus by a straight line that is fitted to the measured shifts of 5 sites. So few sites, none of them in an alloy, make the known error itself unsure, and three of them are complex ions, which we calculated in salts of our own choice. We haven't compared this nucleus's calculated couplings with measured ones. Any hyperfine field from the 4f moments of Sm is left out.", "Spin–orbit coupling is left out, which can move the gradients at and beside Os. In our tests it moved some heavy elements' by next to nothing, and Bi's in Bi₂Se₃ by over half.", "The gradients are those of the magnetic state, whose order, uneven filling of the orbitals or slight distortion can give a site a gradient or an asymmetry that the structure's symmetry forbids.", "The gradient at Os depends on how its open d shell is filled, which spin–orbit coupling, left out here, can change. In our tests on four salts of Fe with nearly degenerate d orbitals, the splittings were mostly 1.6 to 3 times too large.", "The remaining notes are on the crystal's structure and ground state.", "Sm is calculated as trivalent, with its 4f electrons held in the core, so their moment and levels are left out. Its PAW file is pslibrary's, regenerated with an added f projector that was set by agreement with VASP.", "Sm's empty 4f level may really lie below the conduction band, and narrow the gap.", "The ground state's values with spin–orbit coupling are our DFT code's without it, plus the changes that VASP finds in r²SCAN, since our DFT code can't add it with our PAW files that hold 4f electrons in the core.", "The magnetic orders were compared without spin–orbit coupling, which is strong on Os, and can change which is lowest.", "r²SCAN can choose the wrong magnetic order, or give one to a crystal that really has none."], "caution": "The crystal's structure or ground state is in some doubt; see the notes after the results.", "values": {"sites": {"Os": {"isomer_shift_mm_per_s": -0.21, "quadrupole_coupling_mm_per_s": -0.12, "Vzz_1e21_V_per_m2": -0.162, "asymmetry": 0, "Vzz_axis": "along ⟨100⟩ (towards a neighbouring O)", "contact_hyperfine_field_T": null}}}, "structure": {"cell": {"a": 8.473}, "sites": [["Ba", "8c", 0.25, 0.25, 0.25], ["Sm", "4a", 0, 0, 0], ["Os", "4b", 0.5, 0.5, 0.5], ["O", "24e", 0.2685, 0, 0]], "relaxed_in": "r²SCAN", "starting_structure": "a calculated one from the Materials Project"}, "ground_state": {"method": "r²SCAN", "program": "our DFT code", "energy_above_hull_meV_per_atom": 0, "magnetic_order_without_4f_moments": "antiferromagnetic"}, "notes_on_the_results": {"notes": ["At Os the calculation gives a contact hyperfine field of size 103.9 T.", "By Löwdin's projections in our DFT code, Os's d orbitals hold 5.69 electrons, and dxy + dx²−y² − (dxz + dyz)/2 − dz² is 0.00, with z along the axis of Vzz. These counts move charge from anions to cations, so they compare only between sites with like neighbours, and to about 0.03 electron. A positive imbalance makes Vzz more positive, but uneven p orbitals, which aren't counted, often outweigh it.", "The structure's symmetry would allow no gradient at Os, but the magnetic order, or a distortion too slight to be shown, breaks that symmetry.", "The remaining notes are on the crystal's structure and ground state.", "Without a U, the gap in r²SCAN of a compound with moments on an open d shell can be several times too narrow."]}, "run_times": {"this_property": ["Our DFT code, r²SCAN single point with electric field gradients (20 atoms, 150 k-points, spin-polarised): 73 s on 4 vCPUs (Intel Xeon).", "Our DFT code, r²SCAN single point (20 atoms, 150 k-points, spin-polarised): 21 s on 16 vCPUs (AMD EPYC).", "Together these used 10 vCPU-minutes."]}}